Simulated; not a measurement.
{"material": "amorphous SiO₂/largely crystalline HfO₂ with an oxide layer of 75% Po and 25% La", "family": "dipole layers between amorphous silica and largely crystalline hafnia", "design": {"dopant": "La", "codopant": "Po", "share": 75}, "added_cations_1e14_per_cm2": {"La": 1.81, "Po": 5.44}, "method": "Learned potentials made this structure. NEP89 quenched the two films, and PET-MAD relaxed them, and then, with every mass set to 25 u, melted the middle of the stack at 5000 K, held it at 3200 K for 4.5 ps, cooled it to 1400 K in 9 ps and then to 100 K, and relaxed it. r²SCAN at 500 eV (PAW, Γ point, dipole correction) then relaxed it for up to 12 steps, towards 0.12 eV/Å. Atoms tagged 0 stayed where the potentials put them, and those tagged 2 moved as one body. The undoped stacks' and crystalline oxides' values were calculated beforehand in the DFT code, with the same PAW files. A threshold shift is the vacuum step of a blank, which is the same stack with a layer of HfO₂, less this stack's.", "check_against_measurements": "This method missed its check: for six elements, differences between mean shifts were 0.32 V off, where 0.25 was allowed and predicting no change gives 0.44. That supports a large change's direction, and not its size. The other quantities are unchecked. No measured shift was compared for Po.", "limits": "There is no silicon channel, gate metal or fixed charge, and the layer was put at the interface by hand. The potentials have no explicit long-range electrostatics. PET-MAD's energies favour large dipoles more than r²SCAN's do, so it probably exaggerates differences between layers. The slab's free faces can set its gap. The melt's height is fixed by an assumed volume for each oxide, which the added thickness mostly repeats.", "note": "This is one small glass. Its step scatters from glass to glass by 0.6 to 1.2 V, depending on the layer, so only the mean of many is a prediction. A state's shares are as the DFT code divides it among the atoms, and another division would give other shares.", "zero_of_the_shifts": "The blank only adds HfO₂ to HfO₂, which should shift nothing, yet its vacuum step lies 0.26 ± 0.05 V from that of the stack with no layer, for an unknown cause. So the zero of these shifts is unsure by about that much, and those from the blank were mostly more negative than the measured ones.", "threshold_shift_of_all_cells_V": {"mean": -0.697, "standard_error": 0.066, "cells": 127, "mean_from_the_stack_with_no_layer": -0.438}, "r2SCAN": {"vacuum_step_hafnia_less_silica_eV": -0.866, "slab_gap_eV": 3.326, "highest_filled_state_shares": {"O": 0.96, "Si": 0.0, "Hf": 0.04, "Po": 0.0, "La": 0.0}, "lowest_empty_state_shares": {"O": 0.48, "Si": 0.03, "Hf": 0.01, "Po": 0.47, "La": 0.01}, "threshold_shift_V": -0.81, "largest_force_left_eV_per_angstrom": 0.05, "dopants": {"La": {"effective_coordination_number": 5.83, "oxygen_bond_angstrom": 2.475, "share_of_its_oxygens_on_Si": 0.25, "share_of_its_oxygens_on_Hf": 0.75}, "Po": {"effective_coordination_number": 3.91, "oxygen_bond_angstrom": 2.089, "share_of_its_oxygens_on_Si": 0.62, "share_of_its_oxygens_on_Hf": 0.25}}, "Si_O_Si_bridges": 40, "oxygens_on_one_Si": 16, "O_O_bonds": 0}, "structure_from_the_learned_potentials": {"cell_angstrom": [10.5, 10.5, 30.0], "elements": "O O O O Si O O Si Si Si O O Si O O O O Si Si O O O O O Si Si O Si O O O O O Si Si Si O Si Si Si Si O O O O O O Si O O O O O O O O O O Si Si Si O O Si O O Si O O O Si O O O Hf O O Hf O O O Hf O O Hf O Hf Hf O O O O Hf Hf Hf O O O Hf Hf O O O O O O O Hf Hf Hf Hf O O Hf Hf O O O O Hf O O Hf Hf O Hf O Hf O O O Hf O O O O O O Hf O O O O O Po O La Po O O O Po O Po O O O O Po Po O O O O La O O", "tags": "01001011111001110110111010011010100000000111001001101010000100000110111021211212122221222112111221122222221111111222111112112112121212122222121111111111111111111111111", "positions_angstrom": [[6.782, 2.084, 7.683], [9.004, 8.486, 10.917], [2.41, 1.189, 8.48], [6.141, 0.869, 5.443], [5.82, 5.53, 15.923], [6.708, 7.78, 6.712], [4.53, 8.53, 10.992], [10.445, 2.098, 11.108], [10.296, 5.124, 9.988], [4.477, 9.877, 11.866], [9.414, 7.294, 16.591], [4.824, 8.987, 5.564], [7.979, 6.825, 7.13], [3.549, 4.287, 12.618], [4.579, 6.146, 10.078], [10.353, 3.584, 10.47], [10.348, 5.186, 8.365], [2.395, 0.477, 9.948], [8.319, 7.311, 10.023], [9.706, 1.882, 8.086], [1.344, 1.371, 10.802], [2.288, 4.191, 20.686], [0.881, 6.0, 10.862], [5.014, 4.557, 7.88], [4.757, 3.619, 11.767], [10.426, 5.354, 6.75], [1.465, 5.712, 6.298], [0.988, 6.557, 12.392], [2.038, 9.428, 9.57], [2.702, 5.34, 8.576], [8.882, 5.831, 10.429], [10.083, 3.88, 6.193], [9.327, 1.074, 10.443], [9.359, 0.531, 8.92], [7.016, 2.098, 6.07], [4.957, 0.007, 6.171], [5.346, 5.989, 5.622], [6.513, 0.741, 8.54], [1.21, 9.049, 8.204], [5.143, 7.518, 6.231], [9.977, 2.309, 6.539], [6.781, 7.332, 10.414], [3.69, 0.411, 10.899], [2.196, 7.621, 12.578], [9.336, 6.486, 6.254], [7.905, 10.429, 8.559], [6.266, 4.241, 11.824], [2.366, 6.455, 7.448], [0.948, 1.643, 6.204], [5.036, 2.137, 12.426], [6.2, 1.202, 10.053], [7.331, 5.355, 7.319], [0.478, 6.907, 18.858], [8.602, 1.874, 5.73], [4.178, 3.631, 10.225], [1.222, 7.476, 7.994], [6.362, 3.542, 5.67], [3.753, 7.246, 7.094], [2.174, 0.802, 6.884], [5.324, 7.157, 11.047], [5.979, 4.816, 6.6], [10.334, 9.829, 8.479], [5.356, 10.391, 7.769], [4.13, 4.898, 9.196], [1.809, 9.721, 6.856], [10.006, 9.764, 15.894], [2.298, 8.904, 13.605], [3.577, 0.885, 6.064], [9.088, 9.986, 13.169], [5.423, 6.662, 12.612], [9.047, 8.484, 12.554], [8.545, 7.534, 8.449], [7.625, 5.544, 22.73], [9.239, 4.055, 20.032], [2.373, 6.664, 23.027], [6.059, 4.14, 20.328], [3.729, 9.593, 13.278], [9.375, 1.412, 23.028], [9.355, 6.971, 20.955], [7.623, 8.071, 22.538], [8.671, 3.109, 16.71], [4.123, 4.08, 24.127], [4.115, 2.823, 22.544], [5.874, 8.036, 24.49], [2.373, 1.415, 23.028], [7.784, 1.308, 14.473], [5.876, 6.662, 23.022], [4.123, 9.329, 24.125], [2.376, 5.23, 24.557], [2.263, 9.699, 17.301], [4.333, 9.669, 18.766], [0.62, 8.07, 22.541], [7.676, 8.158, 20.39], [2.501, 0.373, 19.011], [4.059, 3.031, 20.36], [5.877, 5.228, 24.55], [0.622, 2.821, 22.546], [2.182, 6.953, 17.226], [5.99, 0.347, 19.109], [5.875, 1.412, 23.027], [9.374, 2.785, 24.498], [2.371, 8.037, 24.496], [5.874, 10.476, 24.553], [2.375, 10.478, 24.554], [4.123, 0.298, 22.735], [7.623, 2.82, 22.543], [9.999, 2.158, 12.642], [0.555, 8.335, 17.051], [7.67, 2.937, 20.507], [0.632, 3.048, 20.255], [4.172, 8.384, 20.423], [6.503, 0.408, 16.941], [4.204, 7.109, 18.791], [0.624, 9.326, 24.125], [7.624, 9.325, 24.124], [9.375, 10.475, 24.555], [1.192, 10.053, 13.333], [9.348, 9.488, 20.815], [5.779, 6.9, 20.887], [9.344, 0.336, 19.344], [4.33, 6.109, 15.99], [7.625, 0.296, 22.736], [2.271, 5.654, 19.155], [5.725, 5.712, 19.142], [9.373, 8.034, 24.493], [0.482, 8.179, 20.428], [2.356, 6.914, 20.818], [7.626, 4.078, 24.123], [5.84, 1.633, 20.852], [9.373, 5.228, 24.552], [4.14, 1.663, 18.849], [0.625, 4.077, 24.13], [3.991, 4.546, 18.915], [5.873, 2.788, 24.495], [2.431, 1.674, 20.817], [0.625, 0.294, 22.735], [0.626, 5.542, 22.736], [2.373, 2.787, 24.5], [9.376, 6.661, 23.023], [4.115, 8.072, 22.541], [9.418, 1.665, 20.935], [4.123, 5.546, 22.736], [6.383, 4.945, 17.315], [5.989, 4.434, 14.688], [3.716, 8.148, 16.732], [2.326, 9.422, 20.388], [7.893, 8.894, 15.756], [7.093, 5.743, 13.301], [7.698, 1.645, 18.993], [6.826, 6.674, 15.309], [2.215, 8.329, 15.121], [6.932, 1.445, 12.001], [7.735, 9.562, 18.81], [2.525, 4.236, 14.387], [7.494, 6.737, 18.926], [10.2, 7.397, 12.917], [5.956, 9.419, 20.629], [0.645, 1.446, 18.944], [10.339, 0.81, 14.266], [6.978, 2.283, 16.074], [1.056, 5.281, 13.407], [7.744, 7.902, 13.314], [6.029, 10.18, 12.327], [0.149, 9.396, 18.695], [9.253, 5.294, 17.958], [0.902, 4.287, 18.58], [1.742, 2.472, 14.407]]}, "structure_after_r2SCAN": {"cell_angstrom": [10.5, 10.5, 30.0], "elements": "O O O O Si O O Si Si Si O O Si O O O O Si Si O O O O O Si Si O Si O O O O O Si Si Si O Si Si Si Si O O O O O O Si O O O O O O O O O O Si Si Si O O Si O O Si O O O Si O O O Hf O O Hf O O O Hf O O Hf O Hf Hf O O O O Hf Hf Hf O O O Hf Hf O O O O O O O Hf Hf Hf Hf O O Hf Hf O O O O Hf O O Hf Hf O Hf O Hf O O O Hf O O O O O O Hf O O O O O Po O La Po O O O Po O Po O O O O Po Po O O O O La O O", "tags": "01001011111001110110111010011010100000000111001001101010000100000110111021211212122221222112111221122222221111111222111112112112121212122222121111111111111111111111111", "positions_angstrom": [[6.782, 2.084, 7.683], [9.01, 8.486, 10.855], [2.41, 1.189, 8.48], [6.141, 0.869, 5.443], [5.723, 5.393, 15.664], [6.708, 7.78, 6.712], [4.59, 8.614, 10.827], [10.439, 2.098, 11.096], [10.281, 5.106, 9.973], [4.516, 9.887, 11.805], [9.259, 7.074, 16.287], [4.824, 8.987, 5.564], [7.979, 6.825, 7.13], [3.587, 4.273, 12.676], [4.554, 6.19, 10.022], [10.333, 3.575, 10.455], [10.348, 5.186, 8.365], [2.397, 0.486, 9.95], [8.325, 7.292, 10.013], [9.706, 1.882, 8.086], [1.338, 1.384, 10.784], [2.077, 3.955, 20.343], [0.881, 5.986, 10.792], [5.014, 4.557, 7.88], [4.781, 3.654, 11.758], [10.426, 5.354, 6.75], [1.465, 5.712, 6.298], [1.0, 6.583, 12.298], [2.043, 9.437, 9.568], [2.702, 5.34, 8.576], [8.873, 5.811, 10.434], [10.083, 3.88, 6.193], [9.323, 1.078, 10.437], [9.359, 0.531, 8.92], [7.016, 2.098, 6.07], [4.957, 0.007, 6.171], [5.346, 5.989, 5.622], [6.513, 0.741, 8.54], [1.21, 9.049, 8.204], [5.143, 7.518, 6.231], [9.977, 2.309, 6.539], [6.799, 7.264, 10.445], [3.675, 0.457, 10.93], [2.202, 7.668, 12.311], [9.336, 6.486, 6.254], [7.905, 10.429, 8.559], [6.233, 4.399, 11.688], [2.366, 6.455, 7.448], [0.948, 1.643, 6.204], [5.16, 2.209, 12.428], [6.184, 1.184, 10.043], [7.331, 5.355, 7.319], [0.327, 6.681, 18.526], [8.602, 1.874, 5.73], [4.148, 3.651, 10.236], [1.222, 7.476, 7.994], [6.362, 3.542, 5.67], [3.753, 7.246, 7.094], [2.174, 0.802, 6.884], [5.295, 7.2, 10.985], [5.979, 4.816, 6.6], [10.334, 9.829, 8.479], [5.356, 10.391, 7.769], [4.13, 4.898, 9.196], [1.809, 9.721, 6.856], [9.871, 9.618, 15.678], [2.311, 8.871, 13.42], [3.577, 0.885, 6.064], [9.186, 10.08, 12.939], [5.35, 6.779, 12.57], [9.077, 8.532, 12.49], [8.545, 7.534, 8.449], [7.413, 5.312, 22.389], [9.026, 3.83, 19.701], [2.161, 6.431, 22.686], [5.859, 3.905, 19.991], [3.792, 9.496, 13.212], [9.163, 1.179, 22.687], [9.15, 6.741, 20.591], [7.411, 7.838, 22.197], [8.458, 2.879, 16.395], [3.911, 3.847, 23.786], [3.903, 2.591, 22.203], [5.662, 7.804, 24.149], [2.161, 1.182, 22.687], [7.532, 1.265, 14.214], [5.663, 6.43, 22.681], [3.911, 9.096, 23.784], [2.164, 4.997, 24.216], [2.104, 9.42, 17.014], [4.139, 9.434, 18.441], [0.408, 7.837, 22.2], [7.481, 7.938, 20.056], [2.3, 0.15, 18.706], [3.859, 2.801, 20.028], [5.665, 4.995, 24.209], [0.41, 2.588, 22.205], [1.998, 6.643, 16.837], [5.777, 0.131, 18.786], [5.662, 1.18, 22.686], [9.162, 2.552, 24.157], [2.159, 7.804, 24.155], [5.662, 10.244, 24.212], [2.163, 10.246, 24.213], [3.911, 0.065, 22.394], [7.411, 2.588, 22.202], [10.02, 2.178, 12.637], [0.395, 8.092, 16.734], [7.472, 2.703, 20.178], [0.418, 2.811, 19.914], [3.969, 8.158, 20.108], [6.27, 0.252, 16.617], [3.979, 6.883, 18.465], [0.411, 9.093, 23.784], [7.412, 9.092, 23.782], [9.162, 10.242, 24.214], [1.304, 10.127, 13.246], [9.125, 9.267, 20.471], [5.558, 6.671, 20.549], [9.151, 0.102, 19.002], [4.188, 5.839, 15.699], [7.412, 0.063, 22.395], [2.06, 5.409, 18.831], [5.513, 5.487, 18.842], [9.161, 7.801, 24.152], [0.28, 7.944, 20.104], [2.157, 6.683, 20.482], [7.413, 3.846, 23.782], [5.63, 1.406, 20.504], [9.161, 4.995, 24.211], [3.941, 1.437, 18.509], [0.412, 3.844, 23.789], [3.794, 4.311, 18.574], [5.661, 2.555, 24.154], [2.225, 1.442, 20.462], [0.412, 0.061, 22.394], [0.414, 5.31, 22.396], [2.16, 2.555, 24.159], [9.164, 6.429, 22.682], [3.903, 7.84, 22.2], [9.219, 1.438, 20.583], [3.911, 5.314, 22.394], [6.243, 4.728, 17.036], [6.072, 4.365, 14.427], [3.519, 7.901, 16.475], [2.13, 9.196, 20.064], [7.71, 8.795, 15.704], [7.025, 5.811, 13.132], [7.495, 1.41, 18.656], [6.611, 6.671, 15.153], [2.104, 8.143, 14.845], [6.978, 1.406, 11.995], [7.55, 9.318, 18.406], [2.458, 4.234, 14.359], [7.268, 6.529, 18.595], [10.24, 7.452, 12.844], [5.774, 9.196, 20.282], [0.444, 1.206, 18.594], [10.401, 0.765, 14.174], [6.717, 2.145, 15.834], [1.075, 5.334, 13.346], [7.784, 7.965, 13.266], [6.046, 10.184, 12.298], [-0.039, 9.152, 18.384], [9.052, 5.087, 17.65], [0.692, 4.046, 18.235], [1.671, 2.453, 14.402]]}, "run_times": ["melt and quench of 2 cells with the learned potential PET-MAD, 64 runs (167 atoms): 2,121 to 5,614 s each on 4 vCPUs (AMD EPYC, Intel Xeon).", "r²SCAN relaxation, 128 runs (167 atoms): 525 to 2,650 s each on 16 vCPUs (AMD EPYC, Intel Xeon).", "HSE06 single point, 4 runs (167 atoms): 605 to 1,013 s each on 16 vCPUs (AMD EPYC)."]}